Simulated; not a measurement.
{"formula": "RbK2PuF6", "space_group": "P2_1/c", "property": "Bader charges", "method": {"name": "r²SCAN+U (U = 1 eV on Pu), with Bader's analysis of the density", "program": "our DFT code", "known_error": "In our tests on over 100 crystals, our DFT code's and VASP's mean charges of an element differed by 0.01 e in the median, and by about 0.3 e at most, in perchlorates, where our DFT code's match a calculation with all the electrons."}, "notes": ["A Bader charge is not an oxidation state: in a salt it's usually smaller, and in an alloy it also counts how the atoms share the space.", "Our own script averages the atoms' charges, and gives any maximum of the density on a bond between two like atoms of a non-metal or metalloid to those atoms.", "The values leave out spin–orbit coupling.", "The remaining notes are on the crystal's structure and ground state.", "With spin–orbit coupling a gap in r²SCAN+U is usually too narrow, so it needn't be nearer the real one than the gap without.", "r²SCAN+U can choose the wrong magnetic order, or give one to a crystal that really has none."], "caution": "The crystal's structure or ground state is in some doubt; see the notes after the results.", "structure": {"cell": {"a": 6.558, "b": 6.811, "c": 11.082, "beta": 123.96}, "sites": [["Rb", "2a", 0, 0, 0], ["K", "4e", 0.2131, 0.044, 0.7252], ["Pu", "2d", 0.5, 0, 0.5], ["F", "4e", 0.1688, 0.1576, 0.4693], ["F", "4e", 0.2238, 0.7392, 0.3944], ["F", "4e", 0.4179, 0.1043, 0.2813]], "relaxed_in": "r²SCAN+U (U = 1 eV on Pu)", "starting_structure": "a calculated one from the Alexandria database"}, "values": {"mean_charges_e": {"Rb": 0.91, "K": 0.9, "Pu": 2.27, "F": -0.83}, "mean_basin_volumes_Å3": {"Rb": 27.1, "K": 20.4, "Pu": 19.5, "F": 18.8}}, "ground_state": {"method": "r²SCAN+U", "program": "our DFT code", "energy_above_hull_meV_per_atom": 44, "magnetic_order": "ferromagnetic", "kind_of_order_is_decided_in_this_method": false}, "notes_on_the_results": {"notes": ["The basins leave out 2% of the cell, where the density is under 0.001 electrons per bohr³.", "The remaining notes are on the crystal's structure and ground state.", "The ground state's moments on plutonium are the spins alone, without the orbital moments that spin–orbit coupling brings. The real moments on plutonium, and their order, may be quite different, or they may vanish.", "The magnetic order is undecided, since the lowest states are too close to rank with confidence."]}, "run_times": {"this_property": ["Our DFT code, r²SCAN+U single point with Bader charges (20 atoms, 96 k-points, spin-polarised): 88 s on 16 vCPUs (Intel Xeon)."]}}